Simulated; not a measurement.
{"formula": "Ag2TeSe2S", "space_group": "Cc", "property": "lattice thermal conductivity", "of": {"temperature_K": 300}, "method": {"name": "the phonons' Boltzmann equation with three-phonon, four-phonon and isotope scattering, and wave-like tunnelling between branches, on forces from r²SCAN+rVV10", "program": "The DFT code, phono3py 4.13 and FourPhonon 1.3, with our own scripts for the force constants", "known_error": "In our tests near 300 K, some in PBEsol, crystals that were too anharmonic for this method or had imaginary modes came out at 0.3 to 4 times the measured value."}, "notes": ["Se and S are ordered here on sites with like surroundings, over which a real sample may mix them at random. The conductivity is the ordered model's. Scattering by disorder is left out, so the disordered alloy's may be several times lower, above all where it mixes unlike masses.", "An element's sites are numbered in the order in which the structure lists them.", "Wavevectors q are in the reciprocal axes of the conventional cell.", "The values leave out spin–orbit coupling.", "The remaining notes are on the crystal's structure and ground state.", "r²SCAN+rVV10 puts Cu's and Ag's filled d levels too high, so such a compound's gap is typically 0.6 to 1.1 eV too narrow, and can close."], "caution": "Some of these results are doubtful; see the notes after them.", "structure": {"cell": {"a": 6.983, "b": 11.809, "c": 7.485, "beta": 113.1}, "sites": [["Ag", "4a", 0, 0.0753, 0], ["Ag", "4a", 0.0238, 0.2635, 0.5099], ["Te", "4a", 0.4996, 0.0958, 0.4971], ["Se", "4a", 0.2488, 0.3889, 0.8168], ["Se", "4a", 0.2507, 0.0569, 0.7851], ["S", "4a", 0.2896, 0.2554, 0.3453]], "relaxed_in": "r²SCAN+rVV10", "starting_structure": "a calculated one from the Open Quantum Materials Database"}, "values": {"conductivity_W_per_m_K": null}, "ground_state": {"method": "r²SCAN+rVV10", "program": "dft", "energy_above_hull_meV_per_atom": 3, "magnetic_order": "none"}, "notes_on_the_results": {"notes": ["The conductivity isn't settled, since at 300 K the calculated widths of its phonons are on average 9.2% of their frequencies, and we trust this perturbation theory only up to 8%. The fitted force constants give no imaginary phonon.", "The solution itself came to 0.41 W/(m K), as a mean over directions. That and the figures below may be far off, and count as no values. In our tests, crystals that were too anharmonic mostly came out at 0.4 to 0.9 times their measured conductivities, but CuI at 4 times. The force constants were fitted to the forces in 142 randomly displaced supercells, with Born charges found by perturbation theory with r²SCAN.", "By direction, the solution came to 0.41 W/(m K) along a, 0.46 along b and 0.36 along c.", "The heat capacity is 1.69 MJ/(m³ K). In displacements as large as classical thermal motion's, the cubic forces are 26% of the harmonic ones. The strongest bonds set that figure, which says little of a loosely held atom. Over all the modes, most of which carry little heat, the phonons' widths are on average 9.2% of their frequencies. Four-phonon collisions make 20% of the scattering of those that carry the heat.", "Half of the heat is carried by phonons below 20 cm⁻¹, and nine tenths below 74, in a spectrum that reaches 335 and whose widest gap runs from 238 to 317. Half is carried by free paths of over 9.4 nm, in modes that hold 0.52% of the heat capacity. Half is carried by phonons that are faster than 1.2 km/s, and half by those that live longer than 6.1 ps. These medians follow whichever modes still carry the heat, so more scattering can raise them.", "By frequency, in steps of 20 cm⁻¹ from zero, the shares of the heat are 50, 36, 3, 2, 3, 1 and 1%, with 4% above 140. By branch, counted from the lowest at each wavevector, the first 6 carry 33, 30, 20, 1, 1 and 1%, and the other 30 together 14%.", "These are the 8 modes with the largest shares of the heat on this mesh of 810 wavevectors, each with its number of equivalent wavevectors, its frequency, speed and lifetime, and their joint share: branch 1 at q = (0, 0, 1/9), ×2, 6 cm⁻¹, 1.5 km/s, 48 ps, 2.8%; branch 3 at q = (0, 0, 1/9), ×2, 13 cm⁻¹, 2.5 km/s, 16 ps, 2.5%; branch 2 at q = (0, 1/5, 1/9), ×4, 11 cm⁻¹, 1.4 km/s, 25 ps, 2.4%; branch 3 at q = (0, 1/5, 0), ×2, 18 cm⁻¹, 3.1 km/s, 8.2 ps, 2.3%; branch 1 at q = (0, 1/5, 0), ×2, 7 cm⁻¹, 1.2 km/s, 52 ps, 2.2%; branch 3 at q = (1/9, 0, 0), ×2, 15 cm⁻¹, 2.5 km/s, 12 ps, 2.1%; branch 2 at q = (1/9, 0, −1/9), ×2, 8 cm⁻¹, 1.2 km/s, 50 ps, 2.0%; branch 2 at q = (1/9, 1/5, 0), ×4, 11 cm⁻¹, 1.4 km/s, 20 ps, 2.0%. The modes nearest Γ also stand for the longer waves that the mesh misses, so their shares, and those of the lowest frequencies, depend on the mesh. The four-phonon rates are sampled at random, so the lifetime and share of a mode that is scattered mostly that way can be far off.", "It would be 16% higher without four-phonon scattering, the same with one isotope of each element, and the same by relaxation times, which treat every collision as resisting the flow. Tunnelling between modes gives 42% of it, or 0.17 W/(m K), which is left out of the shares of the heat above. Our own correction for the longest sound waves, which phono3py's mesh samples poorly, gives 9% of the conductivity. In grains of 100 nm, whose walls scatter every phonon, it is 0.38 W/(m K), or 93% as much. That includes 0.17 W/(m K) of tunnelling, which was calculated again with the walls' scattering added to the modes' widths. Of the heat in those grains, tunnelling aside, half is carried below 21 cm⁻¹ and nine tenths below 89, and the lowest three branches carry 80%. With tunnelling, the conductivity within such a grain is 0.37 W/(m K) along a, 0.42 along b and 0.33 along c. Tunnelling isn't calculated again for the mean values without four-phonon scattering and with one isotope of each element, but is held at 0.17 W/(m K).", "By the fitted force constants, the lowest optical mode at Γ is 35 cm⁻¹, with 74% of its kinetic energy on Ag (69% on Ag2) and 12% on S; and the lowest mode of the waves that double the cell, at q = (0, 0, 1/2), is 24 cm⁻¹, with 49% of its kinetic energy on Ag (26% on Ag2 and 23% on Ag1), 25% on Se (14% on Se1 and 11% on Se2) and 20% on Te. Under 40 cm⁻¹ the fit can be off by tens of cm⁻¹, and can hide a weak instability. A mode can be low because its atoms are heavy, so these shares needn't show which atom is held most loosely.", "At 300 K its phonons are strongly damped. Heat then also shifts their frequencies, which is left out, and can change the value by a third or more.", "A separate calculation of its harmonic spectrum, by frozen waves, found no imaginary mode at its own wavevectors.", "The remaining notes are on the crystal's structure and ground state.", "The crystal's relaxation moved far from the starting structure."]}, "run_times": {"this_property": ["Drawing of randomly displaced supercells: 1 s on 4 vCPUs (AMD EPYC).", "r²SCAN+rVV10 single point, 146 runs: from 5 s (36 atoms, 9 k-points) to 67 s (60 atoms, 12 k-points) on 16 vCPUs, summing to 43 min.", "r²SCAN DFPT permittivity and Born charges with their ground state (12 atoms, 135 k-points, further k-points of its own for the field's response): 2.6 min on 16 vCPUs (AMD EPYC).", "phono3py and FourPhonon, phonon Boltzmann transport with three-phonon scattering and randomly sampled four-phonon processes, after a fit of force constants to given forces (12 atoms, 810 three-phonon q-points): 11 min on 16 vCPUs (Intel Xeon).", "Together these used 15 vCPU-hours."]}}